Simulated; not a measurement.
{"property": "XPS core-level shifts at a defect", "host": "SiGe, ordered as zinc blende (the real alloy is random)", "formula": "SiGe", "space_group": "F-43m", "defect": "Sb on a site of Si next to Sn on a site of Ge", "symbol": "Sb_Si–Sn_Ge(+1)", "charge": 1, "series": ["Core-level shifts of Sb in SiGe, ordered as zinc blende (the real alloy is random)", "Core-level shifts of Sn in SiGe, ordered as zinc blende (the real alloy is random)", "Core-level shifts of the host's atoms around a guest on a site of Si next to Sn on a site of Ge in SiGe, ordered as zinc blende (the real alloy is random)"], "method": "Every value is calculated by DFT, and not measured, in the plane-wave PAW program VASP 6.6.1. The cell has 216 sites, on a lattice from r²SCAN in our DFT code, with one mean-value k-point, a cutoff of 410 eV, a finer grid for the density than usual and the PAW files Ge_GW, Sb_d_GW, Si_GW and Sn_d. The Ge that gets a hole has Ge_d_GW instead, whose d shell is in the valence, both with the hole and without, but not in the relaxation or the table of atoms. The start is the lowest state of this charge in an earlier search of many sites, shapes and spins, in r²SCAN and HSE06. Its relaxation is in the meta-GGA r²SCAN, as a closed shell. That state's bonds, charges and core levels are used to choose at most three atoms, within 5.5 Å of the defect. On that structure, r²SCAN, the screened hybrid HSE06 and the GGA PBEsol give each one's binding energy as the difference of two total energies (ΔSCF), without and with a whole core hole. Its electron leaves the cell, the valence electrons relax, and the atoms and the other core electrons are held. The hole has no spin, and there is no spin–orbit coupling. Such an energy holds a constant of the PAW file, so only its shift is given, from a reference in the same supercell. Our own code aligns each cell with the perfect one by its far atoms' core levels, and takes out the potential of a charged defect's images, as Kumagai and Oba's point charges (Phys. Rev. B 89, 195205) in the crystal's calculated static permittivity. Bader charges are from critic2, with the smooth valence density summed in the whole density's basins, so they can differ from all-electron ones. The warm-ups start from neutral atoms' density, which in a charged cell draws a harmless warning from VASP's mixer (BRMIX).", "definitions": "A positive shift is to a higher binding energy. It's that between two peaks of one sample, with one Fermi level, in the limit of few defects. A defect that moves the Fermi level also moves all the peaks together, which isn't counted. A charged defect's own potential is counted, with no screening by free carriers or by a nearby defect of the other sign. The initial-state part is from the Kohn–Sham core level in the ground state, and the screening part is the rest, which is negative where the electrons screen the hole better than at the reference. The final state is the one that an SCF with a closed shell reached, and there are no satellites, widths or intensities. Few atoms lie beside a dilute defect, so a shift doesn't show that its peak could be seen. A small v is a vacancy.", "lab_check": "This method missed its lab check, whose mark was a mean miss of 25%. On 36 shifts of a host's atom with one or two known bonds changed, r²SCAN's mean miss was 0.63 eV, or 56% of the measured shifts' mean size (59% in HSE06 and 52% in PBEsol). Of the 34 that were measured at 0.3 eV or more, it gave 33 the right sign and 1 almost no shift, but it gave the smaller shift of Si–H in silicon the wrong sign. All are lines of O, C, Si, Ge or As, so no metal's line was checked, and none was measured at a lone defect in a bulk crystal. They are of the same bond at a surface, at an interface or in a film, where its strain, screening and charge differ. Our shift was too large in 13 of the 14 where our defect was charged (mostly O–H), and too small in 15 of the 22 where it was neutral. On 6 shifts between two forms of a guest, mostly in heavily doped or implanted samples, r²SCAN's mean miss was 2.55 eV (89%), with every sign right. Most of that miss is from two shifts in SiO₂ between forms of opposite charge, which it made about 2.5 times too large.", "known_error": "In our tests in r²SCAN, a cell about twice as large moved 35 shifts at 16 charged defects by a mean 0.02 eV (1.5% of their mean size) and at most 0.08, and 12 shifts at 6 neutral ones by a mean 0.04 eV (6%) and at most 0.15, at a deep defect in silicon. A cutoff of 600 eV with harder PAW files for the light elements moved 20 shifts by a mean 0.01 eV (0.7%). Like atoms' core levels in the perfect cells differ by up to 0.04 eV, and mostly by under 0.01, so a shift of under 0.1 eV means little. Searching 61 defects again, with three times the random moves, found a lower state at 7 of their 183 stable charges (4%).", "notes": ["Of the reference Sn_Ge(0): In the search for starts, the same atoms had a lower state as another defect, so this one is metastable.", "With one k-point, atoms that should be alike beside a deep defect in silicon can differ in their places and shifts, and the most shifted of them is the one given. This host's narrow gap probably gives it the same error."], "lines": [{"line": "Sb 3d", "atom": "Sb1", "which": "the defect's own Sb", "neighbours_in_r²SCAN": "3 Ge at 2.60 Å and 1 Sn at 2.75 Å", "against": "the line of Sb_Si(+1) in the same crystal", "shift_eV": {"r²SCAN": -0.11, "HSE06": -0.11, "PBEsol": -0.09}, "agreement_between_methods": "The three methods don't settle the sign, as at least one is within 0.1 eV of zero. They span 0.02 eV, or 19% of their mean size.", "parts_in_r²SCAN_eV": {"initial_state": -0.11, "screening": 0.0}, "alignment_and_images_included_in_r²SCAN_eV": 0.03, "reference_sites_in_r²SCAN": [{"neighbours": "4 Ge at 2.61 Å"}]}, {"line": "Sn 3d", "atom": "Sn2", "which": "the defect's own Sn", "neighbours_in_r²SCAN": "3 Si at 2.53 Å and 1 Sb at 2.75 Å", "against": "the line of Sn_Ge(0) in the same crystal", "shift_eV": {"r²SCAN": 0.51, "HSE06": 0.53, "PBEsol": 0.48}, "agreement_between_methods": "The three methods agree on the sign. They span 0.05 eV, or 10% of their mean size.", "parts_in_r²SCAN_eV": {"initial_state": 0.53, "screening": -0.02}, "alignment_and_images_included_in_r²SCAN_eV": 0.21, "reference_sites_in_r²SCAN": [{"neighbours": "4 Si at 2.54 Å"}]}, {"line": "Ge 2p", "atom": "Ge7", "which": "the Ge whose bonds the defect changes most, or one of several such, which is on or near a site of its own, 2.6 Å from the nearest part of the defect", "neighbours_in_r²SCAN": "3 Si at 2.38 to 2.39 Å and 1 Sb at 2.60 Å", "against": "the line of Ge in the perfect crystal", "shift_eV": {"r²SCAN": 0.51, "HSE06": 0.52, "PBEsol": 0.47}, "agreement_between_methods": "The three methods agree on the sign. They span 0.05 eV, or 10% of their mean size.", "parts_in_r²SCAN_eV": {"initial_state": 0.54, "screening": -0.03}, "alignment_and_images_included_in_r²SCAN_eV": 0.24, "reference_sites_in_r²SCAN": [{"neighbours": "4 Si at 2.40 Å", "Bader_charge_e": -0.35}]}], "structure_in_r²SCAN": {"shape": "One Sb lies on a 4-fold site of Si, with 3 Ge at 2.60 Å and 1 Sn at 2.75 Å. One Sn lies on a 4-fold site of Ge, with 3 Si at 2.53 Å and 1 Sb at 2.75 Å. Those two atoms are 2.74 Å apart.", "largest_force_eV_per_Å": 0.03, "triplet_above_the_closed_shell_at_this_structure_and_k_point_eV": 1.09, "nearest_and_most_shifted_atoms": {"columns": "atom, x, y and z (Å from the defect's middle), and initial-state shift (eV; Ge 2p, Sb 3d, Si 2p and Sn 3d) from its own site in the perfect crystal, or for one of the defect's own atoms from its reference. The initial-state shifts of Ge are rough here, with the d shell frozen, which has moved them by up to 0.6 eV, or more than their size", "rows": ["Sb1 0.794 0.790 0.794 -0.11", "Sn2 -0.793 -0.789 -0.794 +0.53", "Si3 0.823 -2.164 -2.165 +0.14", "Si4 -2.164 -2.164 0.822 +0.13", "Si5 -2.166 0.828 -2.167 +0.14", "Ge6 2.247 2.250 -0.792 +0.55", "Ge7 -0.792 2.251 2.247 +0.55", "Ge8 2.253 -0.795 2.252 +0.55", "Ge9 -3.484 -0.666 -3.485 +0.18", "Ge10 -3.484 -3.484 -0.667 +0.18", "Ge11 -0.666 -3.484 -3.485 +0.18", "Si12 3.546 0.733 3.546 +0.27", "Si13 0.733 3.546 3.544 +0.26", "Si14 3.545 3.545 0.732 +0.26", "Si15 0.705 -2.091 3.535 +0.30", "Ge16 -0.667 2.138 -3.485 +0.24", "Si17 3.536 -2.091 0.704 +0.30", "Si18 -2.091 0.705 3.534 +0.30", "Si19 -2.091 3.536 0.701 +0.30", "Si20 0.702 3.536 -2.092 +0.30"]}, "references": {"Sb_Si(+1)": "One Sb lies on a 4-fold site of Si, with 4 Ge at 2.61 Å.", "Sn_Ge(0)": "One Sn lies on a 4-fold site of Ge, with 4 Si at 2.54 Å."}, "primitive_cell_Å": ["2.7734 -2.7734 0.0000", "-2.7734 0.0000 -2.7734", "2.7734 2.7734 0.0000"], "supercell_matrix": [[3, 6, 3], [3, 0, 3], [3, 0, -3]], "nearest_image_Å": 16.6}, "run_times": ["r²SCAN relaxation in VASP, with core levels and a triplet's single point, 3 runs (216 atoms): 906 to 1,341 s each on 16 vCPUs (AMD EPYC).", "r²SCAN relaxation of the perfect cell in VASP, with core levels (216 atoms): 697 s on 16 vCPUs (AMD EPYC).", "r²SCAN single point in VASP, and its Bader charges in critic2, 4 runs (216 atoms): 657 to 894 s each on 16 vCPUs (AMD EPYC).", "r²SCAN single points without a core hole and with each, in VASP, from a semilocal warm-up, 5 runs (216 atoms): 925 to 3,032 s each on 16 vCPUs (AMD EPYC, Intel Xeon).", "HSE06 single point without a core hole, in VASP, from a semilocal warm-up, 6 runs (216 atoms): 1,631 to 2,808 s each on 16 vCPUs (AMD EPYC, Intel Xeon).", "HSE06 single point with a core hole, in VASP, from a semilocal warm-up, 6 runs (216 atoms): 1,538 to 2,768 s each on 16 vCPUs (AMD EPYC, Intel Xeon).", "PBEsol single points without a core hole and with each, in VASP, from a semilocal warm-up, 5 runs (216 atoms): 280 to 900 s each on 16 vCPUs (AMD EPYC, Intel Xeon).", "PBEsol single point without a core hole, in VASP, from a semilocal warm-up (216 atoms): 227 s on 16 vCPUs (Intel Xeon)."]}